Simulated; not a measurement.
{"formula": "MgV2(PO4)2(OH)2", "space_group": "P-1", "property": "refractive index and optical absorption", "method": {"name": "r²SCAN+U by independent particles, moved to HSE06's gap, without excitons, local fields, phonons or spin–orbit coupling", "program": "dft", "known_error": "We have no test on magnets, and in our tests on 54 other crystals with direct gaps over 1.2 eV, it missed the refractive index measured below the gap by 3% on average."}, "notes": ["The onsets share the error of HSE06's gap. In our tests on seven magnetic oxides of Ti or V, HSE06's gap was 0.9 to 2.2 eV wider than the measured one.", "The remaining notes are on the crystal's structure and ground state.", "In our tests on oxides, the gap in r²SCAN with a U missed measured ones by 0.5 eV on average, and was about as often too wide as too narrow.", "r²SCAN+U can choose the wrong magnetic order, or give one to a crystal that really has none."], "caution": "Some of these results are doubtful; see the notes after them.", "values": {"refractive_index_at_long_wavelengths": 1.73, "electronic_permittivity": 2.99, "refractive_index_at_589_nm": 1.76, "refractive_index_at_589_nm_by_polarisation": {"at 48° from c": 1.7, "at 23° from a": 1.76, "at 15° from b": 1.8}, "birefringence_at_long_wavelengths": 0.089, "birefringence_at_589_nm": 0.097, "abbe_number": 40, "onset_of_direct_absorption_at_1_per_μm_eV": 3.29, "onset_above_band_gap_eV": 0.05, "onset_of_direct_absorption_at_10_per_μm_eV": 5.32, "direct_absorption_at_589_nm_per_μm": 0, "efficiency_of_an_ideal_solar_cell_0.5_μm_thick_by_direct_absorption_percent": 1.0}, "structure": {"cell": {"a": 5.155, "b": 5.377, "c": 7.276, "alpha": 110.49, "beta": 108.04, "gamma": 92.38}, "sites": [["Mg", "1a", 0, 0, 0], ["V", "1c", 0, 0.5, 0], ["V", "1f", 0.5, 0, 0.5], ["H", "2i", 0.0149, 0.1274, 0.6898], ["P", "2i", 0.3867, 0.601, 0.746], ["O", "2i", 0.1251, 0.8656, 0.2447], ["O", "2i", 0.2005, 0.6903, 0.8811], ["O", "2i", 0.3076, 0.3164, 0.1033], ["O", "2i", 0.3176, 0.2943, 0.6368], ["O", "2i", 0.3407, 0.7522, 0.6007]], "relaxed_in": "r²SCAN+U (U = 1 eV on V)", "starting_structure": "a calculated one from the Materials Project"}, "ground_state": {"method": "r²SCAN+U", "program": "dft", "energy_above_hull_meV_per_atom": 0, "magnetic_order": "antiferromagnetic", "kind_of_order_is_decided_in_this_method": false}, "notes_on_the_results": {"notes": ["Every transition is moved up by 1.66 eV, which makes the least direct gap 3.29 eV, as in HSE06. The band gap in HSE06 is 3.24 eV, and without phonons nothing is absorbed between the two.", "The transition across r²SCAN+U's least direct gap is forbidden or nearly so: its Kane energy 2|p|²/m is under 0.01 eV. No transition at that point up to 3.0 eV higher has a mean Kane energy of 1 eV.", "Some polarisation reaches 1 per μm at 3.29 eV, and each has done so by 4.55 eV. But they don't all reach it at once until 5.25 eV.", "Up to 10 eV, the mean ε₂, smoothed by 0.1 eV, has peaks of 1.9 at 5.5 eV, 1.6 at 6.8 eV and 2.4 at 8.5 eV.", "The shift exceeds the gap that it corrects, so the strength of the absorption near the edge is uncertain. Where that absorption is strong, the index is uncertain too, even at long wavelengths. In a magnet one shift for all transitions is crude, and those within an ion's own shell, which colour many such crystals, are missing.", "The remaining notes are on the crystal's structure and ground state.", "Learned potentials relaxed some other structures of this formula and put them higher, and DFT didn't calculate them, so one may still be lower.", "The magnetic order is undecided, since the lowest states are too close to rank with confidence.", "The gap depends on the order: in r²SCAN+U and on the same k-points, another state, with a net moment of 4.0 μB per formula unit, has a gap that is 0.21 eV narrower."]}, "run_times": {"this_property": ["HSE06 single point with band energies (34 atoms, 3×3×3 k-mesh, bands at 10 k-points, spin-polarised): 2.8 min on 16 vCPUs (Intel Xeon).", "r²SCAN+U single point with independent-particle optics (34 atoms, 120 k-points, 60-point k-mesh for the optics, 213 bands, k·p interpolation between the k-points, spin-polarised): 1.9 min on 16 vCPUs (Intel Xeon).", "r²SCAN+U single point with independent-particle optics (34 atoms, 120 k-points, 1 k-point for the optics, 65 empty bands, spin-polarised): 2.9 min on 16 vCPUs (Intel Xeon).", "Together these used 2.0 vCPU-hours."]}}